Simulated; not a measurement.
{"formula": "C14H10Li2O6", "space_group": "P2_1/c", "property": "refractive index and optical absorption", "method": {"name": "r²SCAN+rVV10 by independent particles, moved to HSE06's gap, without excitons, local fields, phonons or spin–orbit coupling", "program": "dft", "known_error": "In our tests on 54 crystals with direct gaps over 1.2 eV, it missed the refractive index measured below the gap by 3% on average, while Abbe numbers were about a quarter too high, and absorption near the edge was often only half the measured."}, "notes": ["Local fields would lower the index and the absorption most for light polarised perpendicular to its chains.", "The onsets share the error of HSE06's gap. In our tests on 150 semiconductors to which it gave 1 to 4 eV, HSE06 missed the measured gap by 0.3 eV on average, and was up to about 1 eV too narrow in ionic ones.", "Coordinates of k are in the reciprocal axes of the conventional cell.", "The remaining notes are on the crystal's structure and ground state.", "The gap in r²SCAN+rVV10 is typically 20 to 30% too narrow, by our tests."], "values": {"refractive_index_at_long_wavelengths": 1.99, "electronic_permittivity": 3.96, "refractive_index_at_589_nm": 2.35, "refractive_index_at_589_nm_by_polarisation": {"at 26° from a": 2.07, "along b": 2.41, "at 31° from c": 2.6}, "birefringence_at_long_wavelengths": 0.189, "birefringence_at_589_nm": 0.526, "abbe_number": null, "onset_of_direct_absorption_at_1_per_μm_eV": 1.9, "onset_above_band_gap_eV": 0.11, "onset_of_direct_absorption_at_10_per_μm_eV": 1.96, "direct_absorption_at_589_nm_per_μm": 11, "efficiency_of_an_ideal_solar_cell_0.5_μm_thick_by_direct_absorption_percent": 22.5}, "structure": {"cell": {"a": 8.031, "b": 5.059, "c": 14.655, "beta": 95.41}, "sites": [["Li", "4e", 0.007, 0.0421, 0.091], ["H", "4e", 0.0126, 0.1022, 0.3369], ["H", "4e", 0.0761, 0.7283, 0.7433], ["H", "4e", 0.2297, 0.0767, 0.5972], ["H", "4e", 0.2855, 0.1697, 0.288], ["H", "4e", 0.4071, 0.7208, 0.1974], ["C", "4e", 0.2838, 0.6663, 0.8779], ["C", "4e", 0.3206, 0.0295, 0.9959], ["C", "4e", 0.3635, 0.1069, 0.6053], ["C", "4e", 0.3644, 0.0362, 0.331], ["C", "4e", 0.3886, 0.6625, 0.4372], ["C", "4e", 0.4351, 0.1953, 0.0567], ["C", "4e", 0.4647, 0.5639, 0.161], ["O", "4e", 0.0537, 0.7365, 0.6767], ["O", "4e", 0.1226, 0.6878, 0.8645], ["O", "4e", 0.1663, 0.0596, 0.9991]], "relaxed_in": "r²SCAN+rVV10", "starting_structure": "a measured one from the Crystallography Open Database"}, "ground_state": {"method": "r²SCAN+rVV10", "program": "dft", "energy_above_hull_meV_per_atom": 166, "magnetic_order": "none"}, "notes_on_the_results": {"notes": ["Every transition is moved up by 0.59 eV, which makes the least direct gap 1.90 eV, as in HSE06. The band gap in HSE06 is 1.79 eV, and without phonons nothing is absorbed between the two.", "The transition across r²SCAN+rVV10's least direct gap, at a point near k = (0.5, 0.06, 0), is weak: its Kane energy 2|p|²/m is 0.03 eV, as a mean over polarisations. No transition at that point up to 3.0 eV higher has a mean Kane energy of 1 eV. But absorption is strong just above that gap, so the transition across the least direct gap doesn't describe the edge.", "Some polarisation reaches 1 per μm at 1.90 eV, and at 3.08 eV all of them do, a spread of 1.18 eV. The first polarisation lies at 18° from c and the last at 45° from a, 32° apart.", "Up to 9 eV, the mean ε₂, smoothed, has 7 peaks, of which the lowest in energy and the most prominent are 3.9 at 2.3 eV, 4.5 at 4.0 eV, 4.0 at 5.3 eV and 4.1 at 5.9 eV.", "Light of 589 nm lies above the direct gap, so the index there is the real part of a complex one, which we haven't tested and which can change fast with the wavelength. The mean index doesn't rise from 656 nm to 486, where it is 2.62 and 1.83, so it has no Abbe number.", "Sunlight (AM1.5G) offers 20.0 mA/cm² above the band gap of 1.79 eV, of which a film 500 nm thick on a mirror, with no reflection at its front, absorbs 16.5 by direct transitions. With only the radiative loss of a perfect absorber with that gap, a film's efficiency would be 22.5%."]}, "run_times": {"this_property": ["HSE06 single point with band energies (64 atoms, 30 k-points, bands at 9 k-points): 69 s on 32 vCPUs (AMD EPYC).", "r²SCAN+rVV10 single point with independent-particle optics, 2 runs (64 atoms, 36 k-points): 36 s (1 k-point for the optics, 76 empty bands) and 9.6 min (148 empty bands) on 16 vCPUs (AMD EPYC).", "Together these used 3.3 vCPU-hours."]}}